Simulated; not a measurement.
{"series": "Guests making the same hops into vacancies of amorphous TiB₂, in which only the guest changes", "guest": "Pt", "host": "amorphous TiB₂", "what": "One Pt atom on a site of Ti, hopping into a vacancy of that site's element beside it. A real glass needn't diffuse by vacancies, which can close up, above all when it's warm.", "method": "Plane-wave PAW DFT in our DFT code, in neutral cells at the host's own lattice, with a Gaussian smearing of 0.1 eV and no vibrational terms. r²SCAN relaxed the atoms to about 0.025 eV/Å, and ran climbing-image elastic bands to 0.06, at the one k-point (¼, ¼, ¼) and without the program's default test that a top has only one unstable direction. Its energies are single points with a search for lower electronic states, on a shifted 2×2×2 mesh, with a smooth cutoff centred on 570 eV, and are extrapolated to no smearing. PBEsol and RPBE have the same structures, scaled to the host's volume in that functional, with no relaxation or search of their own, so a very low barrier can come out negative. They start from r²SCAN's state, or for a foreign guest from V to Ni afresh, with a moment on it.", "search": "The learned potential PET-MAD-S 1.6 tried 24 random vacancies, each with up to three of its nearest like atoms. 24 stayed open at both ends of a hop with a barrier, and each took its easiest such hop. r²SCAN ran 12 of them for the host's own atom, and these are among those that it confirmed. So they aren't a fair sample of all its sites, and probably favour that atom over a guest. A guest starts from that atom's band. The potential also relaxed three bowed paths for it, and r²SCAN ran the lowest that went another way, if that was about as low. Other neighbours' hops, and the vacancy's way back round the guest, weren't tried.", "definitions": "The substitution energy is that of exchanging a host atom for the guest, with both elements as reservoirs. It and the binding count from any lower state to which the host relaxed once its atom was put back (host_settled_by_eV). A vacancy's formation energy is against its own element too. The binding is positive where the guest makes the vacancy cheaper to form. The barrier is the path's top over its start. The activation over the host's own atom is the guest's barrier, less that atom's on the same hop and less the binding. An element's reference is its crystal, relaxed in each functional: face-centred cubic Pt; hexagonal close-packed Ti. A rate is (kT/h) exp(−barrier/kT), with that prefactor assumed, for a guest that is already at the start. It ignores the hop back, and so is no rate of diffusion. Neighbours lie within 0.45 Å of the sum of the two covalent radii. Charges and volumes are Bader's, and are null where the program warned of unstable basins at or beside the guest, and for Be, whose charges proved erratic. Moments are Hirshfeld's, and in a host that is otherwise no magnet a small one on the cell alone may be an artefact. atoms_near lists those within 3.6 Å of the guest, by their x, y and z from it in Å. band is at the one k-point, and gives each image's distance of the guest from its start in Å, and its energy in eV. Of the other bands, an unfinished one was usually stopped as too high, so its top is no saddle, and one to no well ends under 0.05 eV below its top. band's_warnings are the program's own codes. estimated_change_at_a_relaxed_volume_eV comes from the pressures and the bulk modulus, and isn't included in any value.", "lab_check": "This sort of host hasn't been checked. In metallic glasses, changes between guests in the main method's mean activation over the host's own atom missed those in measured activation energies of diffusion by 105% of their size.", "known_errors": "Sites differ, and one guest's barriers in one host scatter by a median 60% of their mean. A missed path leaves a barrier too high. Twice as many bowed paths from another seed moved 48 barriers by a mean of 0.000 eV (0.0% of their mean size). Going from the one k-point to the mesh moved 1309 barriers of voids and vacancies by a mean of 0.05 eV (5% of their mean size), and a 3×3×3 mesh then moved 16 voids' barriers by a mean of 0.02 eV (1% of their mean size). VASP's r²SCAN, on the same structures, differed from 23 barriers by a mean of 0.005 eV (0.5% of their mean size). The test of a top's order left 13 voids' barriers unchanged, 12 of them in metallic glasses. Three more, in trial cells of nitrides, gave no comparison, as the repeat found a lower start. No larger cell was tried.", "the_host": {"cells": "3 periodic cells with no surface, chosen from four or five for a low energy and no strong Bragg peak, though so small a cell can be partly ordered or demixed. Learned potentials quenched them from the melt (NEP89, under 1 GPa, at about 100 and 500 K/ps). The learned PET-MAD-S 1.6 annealed each briefly and kept whichever of 450 or more local disturbances, swaps of unlike atoms among them, lowered it, and r²SCAN relaxed it to about zero stress. Such a glass can still settle further, and a deposited film can be more porous, less pure or crystalline.", "atoms_in_a_cell": {"B": 80, "Ti": 40}, "in_r²SCAN_without_spin": {"density_g_cm3": 4.17, "one_cell's_rough_bulk_modulus_GPa": 210, "states_at_the_Fermi_level_per_eV_and_atom": 0.28, "mean_Bader_charges_e": {"B": -0.72, "Ti": 1.43}}}, "over_the_hops": {"on_Ti_sites": {"substitution_energy_eV": {"count": 4, "mean": {"r²SCAN": 1.66, "PBEsol": 1.57, "RPBE": 1.5}, "r²SCAN's_range": [1.28, 1.95], "r²SCAN's_standard_error": 0.14, "methods'_agreement_beyond_0.05_eV": {"on_each_member's_sign": {"agree": 4, "disagree": 0}, "on_each_pair's_order": {"agree": 5, "disagree": 1}}}, "binding_to_the_vacancy_eV": {"count": 4, "mean": {"r²SCAN": 0.1, "PBEsol": 0.13, "RPBE": 0.11}, "r²SCAN's_range": [-0.2, 0.41], "r²SCAN's_standard_error": 0.17, "methods'_agreement_beyond_0.05_eV": {"on_each_member's_sign": {"agree": 4, "disagree": 0}, "on_each_pair's_order": {"agree": 4, "disagree": 0, "too_close_to_tell": 2}}}, "barrier_eV": {"count": 3, "mean": {"r²SCAN": 0.98, "PBEsol": 1.1, "RPBE": 0.94}, "r²SCAN's_range": [0.44], "r²SCAN's_standard_error": 0.33, "methods'_agreement_beyond_0.05_eV": {"on_each_member's_sign": {"agree": 3, "disagree": 0}, "on_each_pair's_order": {"agree": 3, "disagree": 0}}}, "activation_over_the_host's_own_atom_eV": {"count": 3, "mean": {"r²SCAN": -0.94, "PBEsol": -0.87, "RPBE": -0.94}, "r²SCAN's_range": [-1.42], "r²SCAN's_standard_error": 0.32, "methods'_agreement_beyond_0.05_eV": {"on_each_member's_sign": {"agree": 3, "disagree": 0}, "on_each_pair's_order": {"agree": 3, "disagree": 0}}}}}, "hops": [{"hop": 1, "cell": 2, "between_sites_of": "Ti", "no_barrier": "From both sites the guest relaxed to within 1 Å of one place, so it makes no hop between them.", "substitution_energy_eV": {"r²SCAN": 1.65, "PBEsol": 1.7, "RPBE": 1.53}, "binding_to_the_vacancy_eV": {"r²SCAN": -0.2, "PBEsol": -0.16, "RPBE": -0.16}, "barrier_of_the_host's_own_atom_eV": {"r²SCAN": 1.7, "PBEsol": 1.71, "RPBE": 1.64}, "vacancy's_formation_energy_with_no_guest_eV": {"r²SCAN": 2.41, "PBEsol": 2.81, "RPBE": 2.27}, "in_r²SCAN": {"with_no_vacancy": {"distance_from_the_site_Å": 0.4, "neighbours": {"B": {"count": 6, "shortest_Å": 2.16, "mean_Å": 2.34}, "Ti": {"count": 7, "shortest_Å": 2.68, "mean_Å": 2.97}}, "charge_e": -0.73, "volume_Å³": 18.2, "moment_μB": 0.0}, "at_the_start": {"neighbours": {"B": {"count": 8, "shortest_Å": 2.13, "mean_Å": 2.37}, "Ti": {"count": 6, "shortest_Å": 2.77, "mean_Å": 3.01}}, "charge_e": -0.62, "volume_Å³": 18.7, "moment_μB": 0.0, "atoms_near": "B -1.35 1.36 -0.92; B 2.22 0.28 0.48; B 0.23 -2.08 0.95; B 1.87 -1.40 0.24; B -2.16 -0.29 -0.92; B 1.22 1.21 1.66; B -0.26 2.11 1.32; B -0.69 -1.28 2.21; Ti 0.58 -2.24 -1.52; Ti -2.02 -1.94 0.43; Ti -0.58 -0.02 -2.93; Ti 0.73 2.38 -1.80; Ti 1.67 -0.92 2.45; B -1.78 2.55 0.33; B 2.52 1.83 -0.35; B 1.36 2.77 0.86; B -1.89 -1.76 -1.97; Ti -0.37 0.58 3.21; B -1.43 2.19 -2.42; B -0.41 -3.55 0.24; Ti 3.02 0.08 -1.92"}}}, {"hop": 2, "cell": 2, "between_sites_of": "Ti", "doubts": ["Some of these results are doubtful; see the notes after them."], "barrier_eV": {"r²SCAN": 0.44, "PBEsol": 0.66, "RPBE": 0.44}, "end_over_start_eV": {"r²SCAN": 0.33, "PBEsol": 0.66, "RPBE": 0.39}, "substitution_energy_eV": {"r²SCAN": 1.28, "PBEsol": 1.17, "RPBE": 1.15}, "binding_to_the_vacancy_eV": {"r²SCAN": 0.37, "PBEsol": 0.46, "RPBE": 0.37}, "activation_over_the_host's_own_atom_eV": {"r²SCAN": -1.42, "PBEsol": -1.27, "RPBE": -1.42}, "barrier_of_the_host's_own_atom_eV": {"r²SCAN": 1.49, "PBEsol": 1.47, "RPBE": 1.5}, "vacancy's_formation_energy_with_no_guest_eV": {"r²SCAN": 3.32, "PBEsol": 3.61, "RPBE": 3.05}, "log10_of_the_hop's_rate_per_s": {"100 °C": {"r²SCAN": 6.9, "PBEsol": 4.0, "RPBE": 6.9, "spread": 2.9}, "400 °C": {"r²SCAN": 9.8, "PBEsol": 8.2, "RPBE": 9.9, "spread": 1.7}}, "in_r²SCAN": {"with_no_vacancy": {"distance_from_the_site_Å": 0.5, "neighbours": {"B": {"count": 6, "shortest_Å": 2.17, "mean_Å": 2.33}, "Ti": {"count": 7, "shortest_Å": 2.78, "mean_Å": 3.0}}, "charge_e": -0.79, "volume_Å³": 18.8, "moment_μB": 0.0}, "at_the_start": {"neighbours": {"B": {"count": 5, "shortest_Å": 2.15, "mean_Å": 2.22}, "Ti": {"count": 4, "shortest_Å": 2.68, "mean_Å": 2.85}}, "charge_e": -0.7, "volume_Å³": 19.6, "moment_μB": 0.0, "cell's_moment_μB": 0.4, "atoms_near": "B 0.82 -0.69 -1.86; B 1.19 0.09 1.79; B 1.96 0.98 -0.37; B -2.10 0.66 -0.51; B -2.13 -0.23 0.95; Ti -1.86 -1.62 -1.06; B 0.62 -2.28 -1.40; Ti -0.88 -1.49 2.25; Ti 1.07 2.41 1.22; Ti -1.09 0.42 -2.73; B -0.09 2.92 -1.03; B 2.82 0.86 1.19; B -1.16 2.95 0.34; B 1.56 2.56 -1.12; B 0.27 1.22 2.95; B 1.28 -1.46 2.64; B -0.18 -1.72 -2.86; B -2.68 2.07 0.70; B -2.90 -1.80 1.04"}, "at_the_top": {"neighbours": {"B": {"count": 4, "shortest_Å": 2.1, "mean_Å": 2.19}, "Ti": {"count": 4, "shortest_Å": 2.65, "mean_Å": 2.89}}, "charge_e": -0.8, "volume_Å³": 21.6, "moment_μB": 0.0, "cell's_moment_μB": 0.4, "atoms_near": "B 0.64 -0.36 -1.96; B 0.92 0.43 1.85; B 1.69 1.35 -0.39; B 0.36 -1.91 -1.36; Ti -2.09 -1.26 -1.03; Ti -1.23 -1.16 2.21; B -2.74 0.08 0.96; B 0.97 -1.14 2.65; B -2.85 1.02 -0.43; Ti -1.28 0.82 -2.67; Ti 0.82 2.71 1.21; B 2.62 1.14 1.15; B -0.43 -1.37 -2.88; B -0.01 1.55 2.93; B 1.30 2.89 -1.12; B 3.24 0.67 -0.63; B -0.36 3.21 -1.04; Ti -0.65 -3.42 0.43; B 0.50 -2.72 2.28; Ti 2.14 1.27 -2.59"}, "moving_most_across_the_top": "the guest", "at_the_end": {"neighbours": {"B": {"count": 6, "shortest_Å": 2.1, "mean_Å": 2.25}, "Ti": {"count": 3, "shortest_Å": 2.6, "mean_Å": 2.74}}, "charge_e": -0.79, "volume_Å³": 21.2, "moment_μB": 0.0}, "jump_Å": 1.38, "neighbours_left_behind": 4, "other_atoms_that_moved_over_1_Å": [], "band": [[0.0, 0.0], [0.1, 0.04], [0.1, 0.16], [0.2, 0.37], [0.4, 0.47], [0.7, 0.38], [1.0, 0.24], [1.0, 0.2], [1.2, 0.25], [1.3, 0.21], [1.4, 0.16]], "moved_with_spin": false, "rise_in_the_cell's_pressure_from_start_to_top_GPa": 0.57, "estimated_change_at_a_relaxed_volume_eV": {"barrier": 0.0}}, "notes_on_the_results": {"doubts": ["At the end, the guest lies over 1 Å from its place in the hop of the host's own atom."]}}, {"hop": 3, "cell": 3, "between_sites_of": "Ti", "barrier_eV": {"PBEsol": 1.64, "RPBE": 1.5}, "end_over_start_eV": {"r²SCAN": 0.63, "PBEsol": 0.57, "RPBE": 0.62}, "substitution_energy_eV": {"r²SCAN": 1.95, "PBEsol": 1.76, "RPBE": 1.72}, "binding_to_the_vacancy_eV": {"r²SCAN": 0.41, "PBEsol": 0.45, "RPBE": 0.4}, "activation_over_the_host's_own_atom_eV": {"PBEsol": -0.32, "RPBE": -0.36}, "barrier_of_the_host's_own_atom_eV": {"r²SCAN": 1.51, "PBEsol": 1.51, "RPBE": 1.46}, "vacancy's_formation_energy_with_no_guest_eV": {"r²SCAN": 3.97, "PBEsol": 4.35, "RPBE": 3.72}, "log10_of_the_hop's_rate_per_s": {"100 °C": {"r²SCAN": -8.5, "PBEsol": -9.3, "RPBE": -7.4, "spread": 1.9}, "400 °C": {"r²SCAN": 1.3, "PBEsol": 0.9, "RPBE": 1.9, "spread": 1.0}}, "in_r²SCAN": {"with_no_vacancy": {"distance_from_the_site_Å": 0.4, "neighbours": {"B": {"count": 7, "shortest_Å": 2.2, "mean_Å": 2.32}, "Ti": {"count": 6, "shortest_Å": 2.79, "mean_Å": 3.02}}, "charge_e": -0.55, "volume_Å³": 17.6, "moment_μB": 0.0}, "at_the_start": {"neighbours": {"B": {"count": 7, "shortest_Å": 2.18, "mean_Å": 2.3}, "Ti": {"count": 5, "shortest_Å": 2.8, "mean_Å": 3.04}}, "charge_e": -0.52, "volume_Å³": 18.1, "moment_μB": 0.0, "atoms_near": "B 1.44 0.70 1.47; B 0.72 -0.86 1.91; B 1.17 0.80 -1.72; B -1.97 0.66 -0.88; B -0.92 1.98 -0.76; B -2.12 -0.96 -0.42; B 1.50 -0.98 -1.81; Ti 1.56 -2.32 0.25; B -0.87 0.07 2.69; B 0.04 1.85 -2.19; Ti -1.51 -2.05 1.67; B -2.01 -0.72 -2.19; Ti -0.21 -2.40 -1.89; B -0.55 1.82 2.46; Ti 3.03 0.51 -0.49; Ti -2.77 0.70 1.43; B 1.12 2.26 2.29; B -0.64 -3.47 0.08; B -0.93 3.40 0.25"}, "at_the_top": {"neighbours": {"B": {"count": 6, "shortest_Å": 1.99, "mean_Å": 2.29}, "Ti": {"count": 2, "shortest_Å": 2.74, "mean_Å": 2.99}}, "charge_e": -0.47, "volume_Å³": 19.4, "moment_μB": 0.0, "atoms_near": "B 1.26 -0.74 1.35; B 0.62 -0.46 -1.91; B -1.61 1.04 -1.01; B -0.51 0.69 -2.31; B 0.67 1.28 2.05; B -1.02 0.79 2.22; B -2.43 -0.41 -1.02; Ti 2.61 -0.55 -0.63; B -1.43 2.42 0.03; B 0.34 -2.05 2.09; B -1.31 -0.98 2.52; B 2.21 0.55 1.96; B 1.14 -2.16 -2.03; Ti 1.02 -3.08 0.17; B -2.27 1.93 1.48; B -2.67 -1.97 -0.55; Ti -3.21 -0.35 1.24; B 1.51 2.80 1.57"}, "moving_most_across_the_top": "the guest", "at_the_end": {"neighbours": {"B": {"count": 6, "shortest_Å": 2.15, "mean_Å": 2.23}, "Ti": {"count": 4, "shortest_Å": 2.77, "mean_Å": 3.04}}, "charge_e": -0.48, "volume_Å³": 18.4, "moment_μB": 0.0}, "jump_Å": 2.25, "neighbours_left_behind": 8, "other_atoms_that_moved_over_1_Å": [], "band": [[0.0, 0.0], [0.1, -0.02], [0.2, 0.13], [0.6, 0.98], [1.1, 1.57], [1.7, 0.92], [2.0, 0.66], [2.2, 0.61]], "band's_warnings": ["neb_end_point"], "moved_with_spin": false, "rise_in_the_cell's_pressure_from_start_to_top_GPa": 0.67, "estimated_change_at_a_relaxed_volume_eV": {"barrier": 0.0}}}, {"hop": 4, "cell": 3, "between_sites_of": "Ti", "barrier_eV": {"r²SCAN": 0.91, "PBEsol": 1.02, "RPBE": 0.89}, "end_over_start_eV": {"r²SCAN": 0.42, "PBEsol": 0.32, "RPBE": 0.37}, "substitution_energy_eV": {"r²SCAN": 1.77, "PBEsol": 1.64, "RPBE": 1.62}, "binding_to_the_vacancy_eV": {"r²SCAN": -0.17, "PBEsol": -0.22, "RPBE": -0.15}, "activation_over_the_host's_own_atom_eV": {"PBEsol": -1.01, "RPBE": -1.04}, "barrier_of_the_host's_own_atom_eV": {"r²SCAN": 2.16, "PBEsol": 2.25, "RPBE": 2.08}, "vacancy's_formation_energy_with_no_guest_eV": {"r²SCAN": 3.67, "PBEsol": 3.9, "RPBE": 3.43}, "log10_of_the_hop's_rate_per_s": {"100 °C": {"r²SCAN": 0.6, "PBEsol": -0.8, "RPBE": 0.9, "spread": 1.7}, "400 °C": {"r²SCAN": 6.3, "PBEsol": 5.5, "RPBE": 6.5, "spread": 1.0}}, "in_r²SCAN": {"with_no_vacancy": {"distance_from_the_site_Å": 0.3, "neighbours": {"B": {"count": 7, "shortest_Å": 2.21, "mean_Å": 2.32}, "Ti": {"count": 8, "shortest_Å": 2.64, "mean_Å": 3.02}}, "charge_e": -0.73, "volume_Å³": 18.1, "moment_μB": 0.0}, "at_the_start": {"neighbours": {"B": {"count": 6, "shortest_Å": 2.18, "mean_Å": 2.27}, "Ti": {"count": 6, "shortest_Å": 2.61, "mean_Å": 2.96}}, "charge_e": -0.71, "volume_Å³": 19.1, "moment_μB": 0.0, "atoms_near": "B 1.36 1.71 0.09; B -0.99 -0.59 1.92; B 0.03 -2.18 -0.50; B 0.47 -1.16 -1.90; B -1.41 -1.70 0.64; B -0.59 0.20 -2.28; Ti 1.27 0.63 2.19; B -2.14 0.72 -1.50; Ti 1.64 0.83 -2.17; Ti -1.84 -1.64 -1.65; Ti 2.30 -1.78 -0.58; B -2.32 1.96 -0.25; Ti -0.35 2.65 -1.69; Ti 0.64 -2.45 1.92; B -2.45 1.74 1.53; Ti -3.45 -0.25 0.72; B 1.00 3.40 0.21"}, "at_the_top": {"neighbours": {"B": {"count": 4, "shortest_Å": 2.09, "mean_Å": 2.18}, "Ti": {"count": 4, "shortest_Å": 2.51, "mean_Å": 2.87}}, "charge_e": -0.62, "volume_Å³": 19.3, "moment_μB": 0.0}, "moving_most_across_the_top": "the guest", "at_the_end": {"neighbours": {"B": {"count": 7, "shortest_Å": 2.17, "mean_Å": 2.3}, "Ti": {"count": 5, "shortest_Å": 2.7, "mean_Å": 3.06}}, "charge_e": -0.48, "volume_Å³": 18.2, "moment_μB": 0.0}, "jump_Å": 3.06, "neighbours_left_behind": 9, "other_atoms_that_moved_over_1_Å": [], "band": [[0.0, 0.0], [0.6, 0.18], [1.2, 0.58], [1.8], [2.2, 0.8], [2.6, 0.76], [3.1, 0.54]], "moved_with_spin": false, "rise_in_the_cell's_pressure_from_start_to_top_GPa": 0.27, "estimated_change_at_a_relaxed_volume_eV": {"barrier": 0.0}}}], "run_times": ["r²SCAN relaxations and elastic bands in our DFT code, for a hop into a vacancy, 4 runs (119 atoms): 24 to 36 s each on one H200.", "searches for lower electronic states, and single points in r²SCAN, PBEsol and RPBE, in our DFT code, 7 runs (119 to 120 atoms): 491 to 2,442 s each on 16 vCPUs (AMD EPYC, Intel Xeon).", "a search for paths on the learned potential PET-MAD-S 1.6, 4 runs (119 atoms): 83 to 618 s each on 4 vCPUs (AMD EPYC, Intel Xeon).", "r²SCAN relaxations and elastic bands in our DFT code, for a hop into a vacancy, 4 runs (119 atoms): 15 to 43 s each on one H100.", "searches for lower electronic states, and single points in r²SCAN, PBEsol and RPBE, in our DFT code, 8 runs (119 to 120 atoms): 25 to 91 s each on one H100.", "r²SCAN relaxations in our DFT code, of a guest on the host's site, 4 runs (120 atoms): 72 to 104 s each on 8 vCPUs (AMD EPYC 9755).", "r²SCAN relaxation of an element's crystal in our DFT code, 2 runs (1 to 2 atoms): 10 to 26 s each on 8 vCPUs (AMD EPYC).", "PBEsol relaxation of an element's crystal in our DFT code, 2 runs (1 to 2 atoms): 7 to 22 s each on 8 vCPUs (AMD EPYC).", "RPBE relaxation of an element's crystal in our DFT code, 2 runs (1 to 2 atoms): 7 to 21 s each on 8 vCPUs (AMD EPYC)."]}